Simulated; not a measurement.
{"formula": "Nb2SiTe4", "space_group": "P2_1/c", "property": "surface energy and band edges", "of": {"face": "(0 0 1)", "termination": "2 Te, with Nb2Si at 1.88 Å beneath it as cut"}, "method": {"name": "r²SCAN+rVV10 on a slab, with HSE06 for the band edges that are marked so", "program": "dft", "known_error": "In our tests on ten faces, ionisation energies were on average 0.4 eV off in HSE06 and 0.8 in r²SCAN, and up to 1.1 and 1.7 too low (MgO), and seven faces' affinities 0.3 and 0.4 eV off on average, and up to 0.9 and 1.2; the surface energy is untested."}, "notes": ["Layers, chains or molecules can stay where the learned potential left them, with forces under the limit, so the outer atoms' moves are unsure.", "The cut breaks no bond between nearest neighbours.", "The slab is bare and stoichiometric. A learned potential (PET-OMat) chose its cut and starting positions, from which r²SCAN+rVV10 relaxed it, with its middle held. A reconstruction may have been missed.", "The values leave out spin–orbit coupling."], "caution": "Some of these results are doubtful; see the notes after them.", "values": {"surface_energy_J_per_m2": 0.18, "cleavage_energy_meV_per_A2": 21.9, "ionisation_energy_eV": 4.49, "electron_affinity_eV": 4.3, "ionisation_energy_hse06_eV": 4.56, "electron_affinity_hse06_eV": 4.18, "gap_at_face_eV": 0.18, "tensile_surface_stress_averaged_over_directions_N_per_m": 0.1, "outer_atoms_move_out_from_slab_middle_A": {"Te": 0.0}}, "structure": {"cell": {"a": 6.36, "b": 7.924, "c": 15.003, "beta": 106.88}, "sites": [["Nb", "4e", 0.1466, 0.0367, 0.2497], ["Nb", "4e", 0.3536, 0.7124, 0.2501], ["Si", "4e", 0.2499, 0.1255, 0.7503], ["Te", "4e", 0.0631, 0.2347, 0.881], ["Te", "4e", 0.1156, 0.733, 0.8808], ["Te", "4e", 0.3845, 0.5176, 0.6188], ["Te", "4e", 0.4362, 0.017, 0.6193]], "relaxed_in": "r²SCAN+rVV10", "starting_structure": "a calculated one from the Materials Project", "slab": {"atoms": 56, "thickness_A": 28.7, "surface_cell": {"a": 6.36, "b": 7.92, "gamma": 90.0}}}, "ground_state": {"method": "r²SCAN+rVV10", "program": "dft", "energy_above_hull_meV_per_atom": 0, "magnetic_order": "none"}, "notes_on_the_results": {"notes": ["Those differ slightly, which adds to the error of any difference between the runs, and can by itself fail a check.", "The remaining notes are on the crystal's structure and ground state.", "The ground state's band edges weren't searched for again with spin–orbit coupling, so its gap with that may be too wide.", "In r²SCAN+rVV10, a gap as narrow as this crystal's is often half the real one, or less."]}, "run_times": {"this_property": ["The learned potential PET-OMat, first guess at the structure, which DFT may not use (28 atoms): 10 s on 4 vCPUs (AMD EPYC).", "The learned potential PET-OMat, screening and relaxations of candidate slabs (at most 128 atoms, 14 faces): 4.6 min on 16 vCPUs (Intel Xeon).", "r²SCAN+rVV10 relaxation in a fixed cell, 2 runs (12 k-points, cell with vacuum): 22 s (28 atoms, 4 steps) and 44 s (56 atoms, 2 steps) on 16 vCPUs (AMD EPYC).", "r²SCAN+rVV10 single point, 4 runs: from 14 s (28 atoms, 9 k-points, cell with vacuum) to 50 s (56 atoms, 20 k-points, cell with vacuum) on 16 vCPUs (AMD EPYC), summing to 1.8 min.", "r²SCAN+rVV10 single point with band energies, 3 runs: from 13 s (28 atoms, 30 k-points, bands at 1 k-point) to 96 s (56 atoms, 20 k-points, bands at 20 k-points, cell with vacuum) on 16 vCPUs (AMD EPYC), summing to 2.0 min.", "HSE06 single point with band energies, 3 runs (28 atoms, 16 k-points): from 64 s (bands at 3 k-points) to 2.6 min (bands at 9 k-points) on 32 vCPUs, summing to 5.0 min.", "HSE06 single point (28 atoms, 16 k-points): 3.9 min on 32 vCPUs (AMD EPYC).", "HSE06 single point (28 atoms, 9 k-points, cell with vacuum): 79 s on 16 vCPUs (AMD EPYC).", "Together these used 7.6 vCPU-hours."]}}